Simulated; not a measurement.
{"formula": "BaCaLaSbO6", "space_group": "P-1", "property": "large polarons", "method": {"name": "r²SCAN, by Fröhlich's model and Feynman's solution of it, from the band masses, the Born charges and the vibrations at Γ", "program": "dft", "known_error": "In our tests on six simple semiconductors and halides, the electrons' coupling lay within 20% of the value that follows from measurements in five (listed by Devreese, arXiv:cond-mat/0004497) and was half of it in CuCl (whose measured phonon we took from memory), and holes, edges of d or f bands and compounds of Pb, Bi or Po weren't tested."}, "notes": ["Spin–orbit coupling is left out. Where an edge is made of the levels of Sb, other than s levels, it can change that carrier's mass severalfold, and the other values change with the mass.", "Masses are in electron masses, at the polar phonons' energy from each band edge, and α is the Fröhlich coupling. The model leaves out short-range forces, which can trap a carrier whatever its α.", "Here k is in the reciprocal vectors of the cell that is given.", "The remaining notes are on the crystal's structure and ground state.", "The gap in r²SCAN is typically 20 to 30% too narrow, by our tests."], "caution": "Some of these results are doubtful; see the notes after them.", "values": {"electron_frohlich_coupling": 2.9, "electron_polaron_binding_meV": 165, "electron_polaron_mass_m_e": 1.3, "hole_frohlich_coupling": null, "hole_polaron_binding_meV": null, "hole_polaron_mass_m_e": null, "mean_longitudinal_polar_phonon_meV": 55}, "structure": {"cell": {"a": 5.957, "b": 5.987, "c": 8.541, "alpha": 90.33, "beta": 90.42, "gamma": 90.24}, "sites": [["Ba", "2i", 0.0082, 0.5271, 0.75], ["Ca", "2i", 0.4984, 0.9698, 0.2452], ["La", "1a", 0, 0, 0], ["La", "1h", 0.5, 0.5, 0.5], ["Sb", "1b", 0, 0, 0.5], ["Sb", "1e", 0.5, 0.5, 0], ["O", "2i", 0.1009, 0.9871, 0.2741], ["O", "2i", 0.1787, 0.2767, 0.5256], ["O", "2i", 0.2218, 0.3202, 0.9846], ["O", "2i", 0.2752, 0.8256, 0.5644], ["O", "2i", 0.3323, 0.7823, 0.9431], ["O", "2i", 0.4473, 0.5695, 0.2269]], "relaxed_in": "r²SCAN", "starting_structure": "a calculated one from the Alexandria database"}, "ground_state": {"method": "r²SCAN", "program": "dft", "energy_above_hull_meV_per_atom": 75, "magnetic_order": "none"}, "notes_on_the_results": {"notes": ["ε∞ is 3.90 and ε₀ is 23.6, and 1/ε∞ − 1/ε₀, as a mean over directions, is 0.213. The longitudinal polar modes that screen most lie between 26 and 86 meV. One mean stands for them only roughly.", "Electrons, at the zone-boundary point k = (0.5, −0.5, 0): the conductivity mass is 0.69, and α uses ⟨√m⟩² = 0.69. Summed over the polar modes, α is 2.90, and with a mean phonon of 55 meV the length √(ħ/2mω) is 10.1 Å. The polaron is bound by 165 meV, and its mass is 1.3.", "Holes, at the zone-boundary point k = (0.5, 0, −0.5): the conductivity mass is 2.0, and α uses ⟨√m⟩² = 3.0. Summed over the polar modes, α is 5.95, and with a mean phonon of 55 meV the length √(ħ/2mω) is 4.8 Å. The polaron is bound by 366 meV, and its mass is 30. With the band's anisotropy, the coupling is taken to add to the polaron's mass as α = 7.06 would in a round band. By direction and band, the masses run from about 1.2 to 22 or more, so one mass stands for them only roughly. The polaron's binding and mass are unsure, since so strongly coupled a carrier may well trap itself and hop, which a large polaron's model doesn't describe. None of these numbers for the holes counts as a value, since in r²SCAN another valley at the zone-boundary point k = (0, 0.5, −0.5), or a flat stretch of the band, lies within 0.05 eV of their edge, and the model leaves that out."]}, "run_times": {"this_property": ["r²SCAN DFPT Γ-point phonons, permittivity and Born charges with their ground state (20 atoms, 36 k-points, further k-points of its own for the field's response): 79 s on 16 vCPUs (Intel Xeon).", "r²SCAN single point with band energies, 4 runs (20 atoms, 36 k-points): from 8 s (bands at 22 k-points) to 35 s (bands at 189 k-points) on 16 vCPUs (Intel Xeon), summing to 81 s.", "r²SCAN single point with band energies (20 atoms, 36 k-points, bands at 7 k-points): 26 s on 4 vCPUs (Intel Xeon).", "Together these used 44 vCPU-minutes."]}}